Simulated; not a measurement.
{"series": "Binding of H₂NSO₃⁻, to give M(II) with 1 × sulfamate, at a net charge of +1", "what_changes": "the element M", "about": "These values are gathered from the members' own records, and the series may have further members that aren't given here. A pair of members is compared in the methods that have both. The methods disagree on it if two put it in opposite orders, each by more than any stated margin, and it's otherwise too close to tell if one is within that margin. Signs are counted likewise. A percentage is null where the mean size is within the margin. Agreement between methods doesn't show that they're right.", "quantities": [{"quantity": "log₁₀ K of binding, with 12 outer waters", "methods_and_checks": ["Single points in def2-TZVPD and SMD water, with any CCSD(T) in a local approximation (DLPNO) and near its basis limit, on B3LYP-D4's structures and vibrations of the lowest forms that a learned potential proposed, at 25 °C. Any CCSD(T) has ωB97M-V's outer waters. All methods share their arrangements, which scatter by about 6 kJ/mol a solute, so small differences between members may be chance. Against 553 binding constants that were measured, or follow from measured constants, ωB97M-V's values with 12 outer waters were 2.5 powers of ten off on average (50% of their mean size), with a mean error of +1.8. The other methods' average misses were: PBE0-D3(BJ) 3.3, r²SCAN-D4 2.9, CCSD(T) 2.5 (on 131). Between like-charged cases that differ only in the ion or the ligand, the 2741 changes were off by 67% of their measured mean size, and 92% of the 1754 of a power of ten or more had the right sign. Within one oxidation state, the 2708 changes were off by 67% of their measured mean size, and 92% of the 1736 of a power of ten or more had the right sign. The check of ωB97M-V, whose marks were 2 powers of ten, 50% and 85%, was missed."], "members": [{"member": "Co", "note": "[Co(H₂O)₆]²⁺ + H₂NSO₃⁻ ⇌ [Co(H₂NSO₃)(H₂O)₅]⁺ + H₂O.", "ωB97M-V": 3.0, "PBE0-D3(BJ)": 4.3, "r²SCAN-D4": 3.7}, {"member": "Ni", "note": "[Ni(H₂O)₆]²⁺ + H₂NSO₃⁻ ⇌ [Ni(H₂NSO₃)(H₂O)₅]⁺ + H₂O. Its record lists a doubt.", "ωB97M-V": 2.6, "PBE0-D3(BJ)": 3.7, "r²SCAN-D4": 3.2}, {"member": "Cu", "note": "[Cu(H₂O)₆]²⁺ + H₂NSO₃⁻ ⇌ [Cu(H₂NSO₃)(H₂O)₅]⁺ + H₂O.", "ωB97M-V": 1.6, "PBE0-D3(BJ)": 3.5, "r²SCAN-D4": 2.8}, {"member": "Zn", "note": "[Zn(H₂O)₆]²⁺ + H₂NSO₃⁻ ⇌ [Zn(H₂NSO₃)(H₂O)₅]⁺ + H₂O. Its record lists a doubt.", "ωB97M-V": 1.7, "PBE0-D3(BJ)": 2.7, "r²SCAN-D4": 1.5, "CCSD(T)": 1.9}], "agreement": {"margin": 0.5, "all methods": {"on_each_member's_sign": {"agree": 4, "disagree": 0}, "on_each_pair's_order": {"agree": 3, "disagree": 0, "too_close_to_tell": 3}}, "PBE0-D3(BJ) against ωB97M-V": {"on_each_member's_sign": {"agree": 4, "disagree": 0}, "on_each_pair's_order": {"agree": 3, "disagree": 0, "too_close_to_tell": 3}, "mean_difference": 1.32, "mean_absolute_difference_as_percent_of_the_mean_size": 59.6, "mean_absolute_difference_in_changes_between_members_as_percent_of_their_mean_size": 56.9}, "r²SCAN-D4 against ωB97M-V": {"on_each_member's_sign": {"agree": 4, "disagree": 0}, "on_each_pair's_order": {"agree": 3, "disagree": 0, "too_close_to_tell": 3}, "mean_difference": 0.575, "mean_absolute_difference_as_percent_of_the_mean_size": 30.3, "mean_absolute_difference_in_changes_between_members_as_percent_of_their_mean_size": 84.3}}}, {"quantity": "log₁₀ K of binding, with no outer waters", "methods_and_checks": ["Single points in def2-TZVPD and SMD water, with any CCSD(T) in a local approximation (DLPNO) and near its basis limit, on B3LYP-D4's structures and vibrations of the lowest forms that a learned potential proposed, at 25 °C. Each species' form was chosen by ωB97M-V, allowing for outer waters, and so needn't be its lowest without them, or in another method. Against 553 binding constants that were measured, or follow from measured constants, ωB97M-V's values with no outer waters were 9.3 powers of ten off on average (185% of their mean size), with a mean error of +9.3. The other methods' average misses were: PBE0-D3(BJ) 10.0, r²SCAN-D4 10.1, LC-ωPBE-D3(BJ) 10.4, CCSD(T) 9.1 (on 188). Between like-charged cases that differ only in the ion or the ligand, the 2741 changes were off by 121% of their measured mean size, and 93% of the 1754 of a power of ten or more had the right sign. Within one oxidation state, the 2708 changes were off by 120% of their measured mean size, and 93% of the 1736 of a power of ten or more had the right sign. The check of ωB97M-V, whose marks were 2 powers of ten, 50% and 85%, was missed."], "members": [{"member": "Co", "note": "[Co(H₂O)₆]²⁺ + H₂NSO₃⁻ ⇌ [Co(H₂NSO₃)(H₂O)₅]⁺ + H₂O.", "ωB97M-V": 2.4, "PBE0-D3(BJ)": 3.5, "r²SCAN-D4": 3.5, "LC-ωPBE-D3(BJ)": 3.1}, {"member": "Ni", "note": "[Ni(H₂O)₆]²⁺ + H₂NSO₃⁻ ⇌ [Ni(H₂NSO₃)(H₂O)₅]⁺ + H₂O. Its record lists a doubt.", "ωB97M-V": 3.7, "PBE0-D3(BJ)": 5.0, "r²SCAN-D4": 4.9, "LC-ωPBE-D3(BJ)": 4.7}, {"member": "Cu", "note": "[Cu(H₂O)₆]²⁺ + H₂NSO₃⁻ ⇌ [Cu(H₂NSO₃)(H₂O)₅]⁺ + H₂O.", "ωB97M-V": 3.5, "PBE0-D3(BJ)": 5.1, "r²SCAN-D4": 5.5, "LC-ωPBE-D3(BJ)": 4.7}, {"member": "Zn", "note": "[Zn(H₂O)₆]²⁺ + H₂NSO₃⁻ ⇌ [Zn(H₂NSO₃)(H₂O)₅]⁺ + H₂O. Its record lists a doubt.", "ωB97M-V": 1.6, "PBE0-D3(BJ)": 2.9, "r²SCAN-D4": 2.6, "LC-ωPBE-D3(BJ)": 2.4, "CCSD(T)": 1.9}], "agreement": {"margin": 0.5, "all methods": {"on_each_member's_sign": {"agree": 4, "disagree": 0}, "on_each_pair's_order": {"agree": 5, "disagree": 0, "too_close_to_tell": 1}}, "PBE0-D3(BJ) against ωB97M-V": {"on_each_member's_sign": {"agree": 4, "disagree": 0}, "on_each_pair's_order": {"agree": 5, "disagree": 0, "too_close_to_tell": 1}, "mean_difference": 1.32, "mean_absolute_difference_as_percent_of_the_mean_size": 47.3, "mean_absolute_difference_in_changes_between_members_as_percent_of_their_mean_size": 20.3}, "r²SCAN-D4 against ωB97M-V": {"on_each_member's_sign": {"agree": 4, "disagree": 0}, "on_each_pair's_order": {"agree": 5, "disagree": 0, "too_close_to_tell": 1}, "mean_difference": 1.33, "mean_absolute_difference_as_percent_of_the_mean_size": 47.3, "mean_absolute_difference_in_changes_between_members_as_percent_of_their_mean_size": 41.9}, "LC-ωPBE-D3(BJ) against ωB97M-V": {"on_each_member's_sign": {"agree": 4, "disagree": 0}, "on_each_pair's_order": {"agree": 5, "disagree": 0, "too_close_to_tell": 1}, "mean_difference": 0.925, "mean_absolute_difference_as_percent_of_the_mean_size": 33.0, "mean_absolute_difference_in_changes_between_members_as_percent_of_their_mean_size": 23.0}}}, {"quantity": "the product's shortest bond from the centre to that ligand, in Å", "methods_and_checks": ["B3LYP-D4 in C-PCM water, with no outer waters. Each species' form was chosen by ωB97M-V, allowing for outer waters, and so needn't be its lowest without them, or in another method."], "members": [{"member": "Co", "note": "In [Co(H₂NSO₃)(H₂O)₅]⁺.", "B3LYP-D4": 2.218}, {"member": "Ni", "note": "In [Ni(H₂NSO₃)(H₂O)₅]⁺.", "B3LYP-D4": 2.145}, {"member": "Cu", "note": "In [Cu(H₂NSO₃)(H₂O)₅]⁺.", "B3LYP-D4": 2.058}, {"member": "Zn", "note": "In [Zn(H₂NSO₃)(H₂O)₅]⁺.", "B3LYP-D4": 2.209}]}]}